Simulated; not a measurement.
{"formula": "In3Sn3Se8", "space_group": "R-3m", "property": "orbital make-up of the electronic states", "method": {"name": "r²SCAN+rVV10, with Löwdin's projections of the states", "program": "our DFT code", "known_error": "In our tests on 61 crystals, our DFT code and VASP agreed within 0.05 eV on a centre and 1 point on a share nine times in ten, but another choice of orbitals often changes a share by 10 to 60% of itself, and typically moves a centre by 0.1 eV, or by 0.3 for an early metal's d and 0.7 for a metal's p."}, "notes": ["Our DFT code projects the states on free atoms' orbitals, made orthogonal by Löwdin's method, and our own script averages over energy, so counts and shares are approximate.", "A shell's centre is the mean energy of the middle 80% of its filled states, over all its element's atoms, and its marks are the means around their 10% and 90% points. Its count includes its share of the bonds, so a formally empty shell has one too.", "Energies are from the Fermi level, and states are counted down to −17 eV. A shell may have gaps between its marks, so its centre is a mean and needn't be a level. Weight in a distant band can pull a mark far out, and the centre too.", "Densities of states are of both spins, and are converged to about 5%, except beside narrow peaks and in dips. Those at the Fermi level are averaged over about 0.1 eV, so beside a steep edge they take in its tail.", "The rest of the states lies in shells that aren't named, such as most elements' outer s, or in no orbital, as between the atoms.", "These states are calculated without spin–orbit coupling, which would split In 5p, Se 4p and Sn 5p."], "values": {"filled_shells": {"In 5s": {"electrons_per_atom": 1.0, "centre_eV": -6.66, "lower_mark_eV": -12.8, "upper_mark_eV": -3.4}, "In 5p": {"electrons_per_atom": 1.6, "centre_eV": null, "lower_mark_eV": null, "upper_mark_eV": -1.9}, "Sn 5s": {"electrons_per_atom": 1.8, "centre_eV": -5.94, "lower_mark_eV": -9.3, "upper_mark_eV": -0.3}, "Sn 5p": {"electrons_per_atom": 1.8, "centre_eV": null, "lower_mark_eV": null, "upper_mark_eV": -2.2}, "Se 4p": {"electrons_per_atom": 4.5, "centre_eV": -3.07, "lower_mark_eV": -6.1, "upper_mark_eV": -1.1}}, "states_at_the_fermi_level_per_eV_per_atom": 0.48, "mean_states_per_eV_per_atom_in_ranges_from_the_fermi_level": {"−1.5 to 0 eV": 0.31, "−0.3 to 0 eV": 0.51, "0 to 0.3 eV": 0.3, "0 to 1.5 eV": 0.21}, "shares_at_the_fermi_level_percent": {"Se 4p": 62, "Sn 5s": 25, "In 5s": 4, "In 5p": 3, "Sn 5p": 2, "the rest": 5}, "states_at_the_fermi_level_per_eV_per_atom_of_its_element": {"In 5s": 0.08, "In 5p": 0.066, "Sn 5s": 0.57, "Sn 5p": 0.04, "Se 4p": 0.52}}, "structure": {"cell": {"a": 8.093, "c": 21.034}, "sites": [["In", "3a", 0, 0, 0], ["In", "6c", 0, 0, 0.369], ["Sn", "9d", 0.5, 0, 0.5], ["Se", "6c", 0, 0, 0.2465], ["Se", "18h", 0.1581, 0.8419, 0.0801]], "relaxed_in": "r²SCAN+rVV10", "starting_structure": "a calculated one from the Alexandria database"}, "ground_state": {"method": "r²SCAN+rVV10", "program": "our DFT code", "energy_above_hull_meV_per_atom": 108, "magnetic_order": "none"}, "notes_on_the_results": {"notes": ["Part of In 5p lies far down, among the s bands, which pull its lower mark down to −13.5 eV, and can pull its centre too, which comes out at −5.98 eV, so neither is given as a value.", "Part of Sn 5p lies far down, among the s bands, which pull its lower mark down to −13.3 eV, and can pull its centre too, which comes out at −4.70 eV, so neither is given as a value.", "Within 1.5 eV of the Fermi level the density of states, per eV and atom and averaged over about 0.1 eV, is highest (0.64) at the lower end of that range. Within 1.5 eV of the Fermi level it is lowest (0.073) at −1.15 eV."]}, "run_times": {"this_property": ["Our DFT code, r²SCAN+rVV10 single point with density of states (14 atoms, 6×6×6 k-mesh, 10×10×10 k-mesh for the density of states): 69 s on 16 vCPUs (Intel Xeon)."]}}